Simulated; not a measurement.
{"formula": "MgHf2P3", "space_group": "P-3m1", "property": "relaxed structure and formation energy", "method": {"name": "r²SCAN", "program": "dft", "known_error": "On compounds other than oxides and halides in our tests, it missed measured formation enthalpies by 0.06 eV per atom and volumes by 1.6% on average. Its competing phases and elements may have used any of our builds. Put on one zero, their energies agreed within 0.13 meV per atom in nine of ten, but about one magnetic run in fifty ended in another state."}, "notes": ["A learned potential took the relaxation's first steps, and DFT finished it. No distortion of lower symmetry was looked for, except any that an order of spins or orbitals brings, so the crystal may be unstable against one.", "The values with spin–orbit coupling rest on a further run, with no atom moved. All the others leave it out.", "The hull is built from a list of measured and predicted phases of these elements, in the same method. Most of those were relaxed by a learned potential and then loosely by DFT, which in a few left the potential's cell as it was.", "In our tests the cohesive energies of 22 transition metals missed by 0.4 eV per atom on average, and a compound carries its elements' errors in proportion.", "The states at the Fermi level are averaged over about 0.1 eV.", "A label such as P1 counts that element's sites, in the structure's order.", "The formation energy is relative to hcp Mg, hcp Hf and black P (measured enthalpies usually start from red P or else from white P, which lies higher).", "Our list of phases has no other structure of this formula, so none was compared."], "values": {"formation_energy_eV_per_atom": -1.193, "energy_above_hull_meV_per_atom": 4, "cohesive_energy_eV_per_atom": 5.29, "band_gap_eV": 0.0, "states_at_fermi_level_per_eV_per_atom": 0.2, "unenhanced_sommerfeld_coefficient_mJ_per_K2_per_mol_of_atoms": 0.48, "density_g_per_cm3": 7.15, "volume_Å3_per_atom": 18.36, "magnetic_order": "none", "formation_energy_with_spin_orbit_eV_per_atom": -1.191, "band_gap_with_spin_orbit_eV": 0.0, "states_at_fermi_level_with_spin_orbit_per_eV_per_atom": 0.2, "dimensions_of_bonding": 3, "is_polar": false, "nearest_neighbours_Å": {"Hf–P": 2.62, "Mg–P": 2.68}, "neighbours": {"Mg": "6 P at 2.68 Å [MgP₆ octahedron]", "Hf": "6 P at 2.62 Å [HfP₆ octahedron]", "P1": "6 Hf at 2.62 Å", "P2": "3 Hf at 2.62 Å and 3 Mg at 2.68 Å"}, "shortest_distances_of_other_pairs_Å": {"Hf–Hf": 3.7, "Mg–Mg": 3.7, "Mg–Hf": 3.79}, "lowest_mixture_of_other_formulas": [{"formula": "HfP", "space_group": "P6_3/mmc", "share_of_atoms": 0.667, "formation_energy_eV_per_atom": -1.437, "structure_is_from": "the Materials Project"}, {"formula": "Mg3P2", "space_group": "Ia-3", "share_of_atoms": 0.25, "formation_energy_eV_per_atom": -0.824, "structure_is_from": "the Materials Project"}, {"formula": "MgP4", "space_group": "P2_1/c", "share_of_atoms": 0.083, "formation_energy_eV_per_atom": -0.399, "structure_is_from": "the Materials Project"}], "energy_above_that_mixture_meV_per_atom": 4}, "structure": {"cell": {"a": 3.704, "c": 9.274}, "sites": [["Mg", "1a", 0, 0, 0], ["Hf", "2d", "1/3", "2/3", 0.337], ["P", "1b", 0, 0, 0.5], ["P", "2d", "1/3", "2/3", 0.8265]], "relaxed_in": "r²SCAN", "before_relaxation": {"source": "a guess, made by putting other elements into another crystal's structure, and relaxing or resizing it with learned potentials", "space_group": "P-3m1", "cell": {"a": 3.704, "c": 9.245}, "sites": [["Mg", "1a", 0, 0, 0], ["Hf", "2d", "1/3", "2/3", 0.3386], ["P", "1b", 0, 0, 0.5], ["P", "2d", "1/3", "2/3", 0.8276]]}}, "notes_on_the_results": {"notes": ["Through its 6 P, Mg shares edges with 6 Mg and 6 Hf, and corners with 6 Hf. Through its 6 P, Hf shares edges with 3 Mg and 9 Hf, and corners with 3 Mg and 3 Hf (Hf–P–Hf 180°).", "The relaxed crystal is itself among the listed phases, one built by analogy with a form of CaHf₂P₃.", "No lower state came from starting with parallel spins."]}, "run_times": {"relaxation_and_ground_state": ["The learned potential PET-MAD, first guess at the structure, which DFT may not use (6 atoms): 9 s on 4 vCPUs (AMD EPYC).", "r²SCAN single point, 5 runs (6 atoms): from 9 s (72 k-points, spin-polarised) to 13 s (400 k-points, spin-polarised, light settings) on 4 vCPUs (AMD EPYC), summing to 51 s.", "r²SCAN relaxation (6 atoms, 400 k-points, 5 steps): 18 s on 4 vCPUs (AMD EPYC).", "r²SCAN single point with band energies (6 atoms, 540 k-points, bands at 202 k-points): 17 s on 4 vCPUs (AMD EPYC).", "r²SCAN single point with density of states (6 atoms, 243 k-points, 1,944-point k-mesh for the density of states): 12 s on 4 vCPUs (AMD EPYC).", "r²SCAN+SOC single point with density of states (6 atoms, 243 k-points, 1,944-point k-mesh for the density of states): 12 s on 16 vCPUs (AMD EPYC).", "Together these used 10 vCPU-minutes."]}}